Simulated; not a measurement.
{"formula": "Sc2Pt5Zn", "space_group": "Pbam", "property": "orbital make-up of the electronic states", "method": {"name": "r²SCAN, with Löwdin's projections of the states", "program": "our DFT code", "known_error": "In our tests on 61 crystals, our DFT code and VASP agreed within 0.05 eV on a centre and 1 point on a share nine times in ten, but another choice of orbitals often changes a share by 10 to 60% of itself, and typically moves a centre by 0.1 eV, or by 0.3 for an early metal's d and 0.7 for a metal's p."}, "notes": ["Our DFT code projects the states on free atoms' orbitals, made orthogonal by Löwdin's method, and our own script averages over energy, so counts and shares are approximate.", "A shell's centre is the mean energy of the middle 80% of its filled states, over all its element's atoms, and its marks are the means around their 10% and 90% points. Its count includes its share of the bonds, so a formally empty shell has one too.", "In our tests against measurement (in arXiv:1505.05245 and arXiv:2007.11150), r²SCAN put the d states of Zn and Cd 1.6 to 3.2 eV too high.", "Energies are from the Fermi level, and states are counted down to −12 eV, or −17 for Sc 3d and Zn 3d. A shell may have gaps between its marks, so its centre is a mean and needn't be a level. Weight in a distant band can pull a mark far out, and the centre too.", "Densities of states are of both spins, and are converged to about 5%, except beside narrow peaks and in dips. Those at the Fermi level are averaged over about 0.1 eV, so beside a steep edge they take in its tail.", "The d shell of Sc is wide enough to take in part of the neighbours' states, so its weight in the filled states and at the Fermi level can be too high.", "These states are calculated without spin–orbit coupling, which would split Pt 5d."], "caution": "Some of these results are doubtful; see the notes after them.", "structure": {"cell": {"a": 5.59, "b": 11.09, "c": 4.035}, "sites": [["Sc", "4g", 0.2133, 0.1343, 0], ["Pt", "2b", 0, 0, 0.5], ["Pt", "4g", 0.2177, 0.3855, 0], ["Pt", "4h", 0.0354, 0.7466, 0.5], ["Zn", "2d", 0, 0.5, 0.5]], "relaxed_in": "r²SCAN", "starting_structure": "a guess, made by putting other elements into another crystal's structure, and relaxing or resizing it with learned potentials"}, "values": {"filled_shells": {"Sc 3d": {"electrons_per_atom": 1.9, "centre_eV": -3.81, "lower_mark_eV": -6.4, "upper_mark_eV": -1.3}, "Pt 5d": {"electrons_per_atom": 9.0, "centre_eV": -3.97, "lower_mark_eV": -6.0, "upper_mark_eV": -1.9}, "Zn 3d": {"electrons_per_atom": 10.0, "centre_eV": -7.73, "lower_mark_eV": -7.9, "upper_mark_eV": -6.8}}, "states_at_the_fermi_level_per_eV_per_atom": 0.086, "mean_states_per_eV_per_atom_in_ranges_from_the_fermi_level": {"−1.5 to 0 eV": 0.3, "−0.3 to 0 eV": 0.074, "0 to 0.3 eV": 0.095, "0 to 1.5 eV": 0.59}, "shares_at_the_fermi_level_percent": {"Pt 5d": 26, "Sc 3d": 17, "the rest": 56}, "states_at_the_fermi_level_per_eV_per_atom_of_its_element": {"Sc 3d": 0.06, "Pt 5d": 0.036, "Zn 3d": 0.003}}, "ground_state": {"method": "r²SCAN", "program": "our DFT code", "energy_above_hull_meV_per_atom": 0, "magnetic_order": "none"}, "notes_on_the_results": {"notes": ["Within 1.5 eV of the Fermi level the density of states, per eV and atom and averaged over about 0.1 eV, is highest (1.02) at the upper end of that range. Within 1.5 eV of the Fermi level it is lowest (0.064) at −0.30 eV.", "The rest of the states lies in shells that aren't named, such as most elements' outer s, or in no orbital, as between the atoms. At the Fermi level it is so large that the named shells are a poor description. Most metals' empty p shells aren't projected on, so their neighbours' counts and shares take in part of that weight."]}, "run_times": {"this_property": ["Our DFT code, r²SCAN single point with density of states (16 atoms, 252 k-points, 1,152-point k-mesh for the density of states): 45 s on 16 vCPUs (AMD EPYC)."]}}